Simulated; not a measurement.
{"formula": "C18H22CuN4O6", "space_group": "P-1", "property": "Bader charges", "method": {"name": "r²SCAN+rVV10, with Bader's analysis of the density", "program": "our DFT code", "known_error": "In our tests on over 100 crystals, our DFT code's and VASP's mean charges of an element differed by 0.01 e in the median, and by about 0.3 e at most, in perchlorates, where our DFT code's match a calculation with all the electrons."}, "notes": ["Sites are numbered by element in the order of the structure's list, and are given only where an element's atoms differ by 0.05 e or more.", "A Bader charge is not an oxidation state: in a salt it's usually smaller, and in an alloy it also counts how the atoms share the space.", "Our own script averages the atoms' charges, and gives any maximum of the density on a bond between two like atoms of a non-metal or metalloid to those atoms.", "The remaining notes are on the crystal's structure and ground state.", "r²SCAN binds monovalent Cu in oxides too weakly against divalent Cu and the metal, by about 0.1 eV for each Cu atom in our test against measurement. So it makes Cu₂O unstable against CuO and Cu, though the real one is stable.", "Without a U, the gap in r²SCAN+rVV10 of a compound with moments on an open d shell can be several times too narrow.", "r²SCAN+rVV10 can choose the wrong magnetic order, or give one to a crystal that really has none."], "caution": "The crystal's structure or ground state is in some doubt; see the notes after the results.", "values": {"mean_charges_e": {"N": -1.35, "H": 0.12, "Cu": 1.14, "C": 0.51, "O": -1.25}, "charges_of_unlike_sites_e": {"H1": 0.05, "H2": 0.1, "H3": 0.04, "H4": 0.09, "H5": 0.06, "H6": 0.13, "H7": 0.05, "H8": 0.52, "H9": 0.12, "H10": 0.07, "H11": 0.06, "C1": -0.05, "C2": 0.51, "C3": 1.7, "C4": -0.01, "C5": 0.51, "C6": 0.43, "C7": 0.03, "C8": -0.05, "C9": 1.5, "O1": -1.22, "O2": -1.29, "O3": -1.24}, "mean_basin_volumes_Å3": {"N": 13.4, "H": 5.8, "Cu": 12.0, "C": 9.0, "O": 17.2}}, "structure": {"cell": {"a": 7.118, "b": 8.381, "c": 8.549, "alpha": 75.06, "beta": 71.28, "gamma": 81.17}, "sites": [["N", "2i", 0.1364, 0.207, 0.9556], ["N", "2i", 0.3734, 0.6605, 0.8628], ["H", "2i", -0.0128, 0.6946, 0.5095], ["H", "2i", 0.0406, 0.2203, 0.2067], ["H", "2i", 0.088, 0.8703, 0.5187], ["H", "2i", 0.1845, 0.4866, 0.1581], ["H", "2i", 0.2502, 0.6951, 0.4642], ["H", "2i", 0.2485, 0.2203, 0.6975], ["H", "2i", 0.3099, 0.0664, 0.3304], ["H", "2i", 0.3306, 0.7117, 0.967], ["H", "2i", 0.4045, 0.478, 0.6289], ["H", "2i", 0.4524, 1.0103, 0.6517], ["H", "2i", 0.4853, 0.9359, 0.8567], ["Cu", "1a", 0, 0, 0], ["C", "2i", 0.1148, 0.7705, 0.4518], ["C", "2i", 0.1225, 0.282, 0.0809], ["C", "2i", 0.1274, 0.8388, 0.2677], ["C", "2i", 0.2033, 0.4295, 0.0532], ["C", "2i", 0.2379, 0.2805, 0.7978], ["C", "2i", 0.3057, 0.5074, 0.8878], ["C", "2i", 0.3251, 0.4273, 0.7584], ["C", "2i", 0.468, 0.0831, 0.2722], ["C", "2i", 0.4951, 0.749, 0.7169], ["O", "2i", 0.0072, 0.0466, 0.7622], ["O", "2i", 0.2585, 0.7822, 0.1552], ["O", "2i", 0.4318, 0.3021, 0.4134]], "relaxed_in": "r²SCAN+rVV10", "starting_structure": "a measured one from the Crystallography Open Database"}, "ground_state": {"method": "r²SCAN+rVV10", "program": "our DFT code", "energy_above_hull_meV_per_atom": 163, "magnetic_order": "ferromagnetic", "kind_of_order_is_decided_in_this_method": false}, "notes_on_the_results": {"notes": ["The remaining notes are on the crystal's structure and ground state.", "Its volume ends 9% smaller and its cell's a ends 7% shorter than in the measured structure from which it began. The calculation leaves out thermal and zero-point expansion.", "The magnetic order is undecided, since the lowest states are too close to rank with confidence. The spins lie 7.1 Å or more apart and hardly couple, so they would be paramagnetic at all but the lowest temperatures."]}, "run_times": {"this_property": ["Our DFT code, r²SCAN+rVV10 single point with Bader charges (51 atoms, 96 k-points, spin-polarised): 2.0 min on 16 vCPUs (Intel Xeon)."]}}